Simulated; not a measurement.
{"formula": "Ba4OF6", "space_group": "P4_2/nmc", "property": "large polarons", "method": {"name": "r²SCAN, by Fröhlich's model and Feynman's solution of it, from the band masses, the Born charges and the vibrations at Γ", "program": "dft", "known_error": "In our tests on six simple semiconductors and halides, the electrons' coupling lay within 20% of the value that follows from measurements in five (listed by Devreese, arXiv:cond-mat/0004497) and was half of it in CuCl (whose measured phonon we took from memory), and holes, edges of d or f bands and compounds of Pb, Bi or Po weren't tested."}, "notes": ["Masses are in electron masses, at the polar phonons' energy from each band edge, and α is the Fröhlich coupling. The model leaves out short-range forces, which can trap a carrier whatever its α.", "Here k is in the reciprocal vectors of the cell that is given.", "The remaining notes are on the crystal's structure and ground state.", "The gap of a halide in r²SCAN is typically 25 to 35% too narrow, by our tests."], "caution": "The crystal's structure or ground state is in some doubt; see the notes after the results.", "values": {"electron_frohlich_coupling": 3.9, "electron_polaron_binding_meV": 181, "electron_polaron_mass_m_e": 1.4, "hole_frohlich_coupling": null, "hole_polaron_binding_meV": null, "hole_polaron_mass_m_e": null, "mean_longitudinal_polar_phonon_meV": 44}, "structure": {"origin_choice": 2, "cell": {"a": 8.701, "c": 6.255}, "sites": [["Ba", "8g", 0.25, 0.0037, 0.0441], ["O", "2a", 0.75, 0.25, 0.75], ["F", "4d", 0.25, 0.25, 0.2851], ["F", "8f", 0.5276, 0.4724, 0.25]], "relaxed_in": "r²SCAN", "starting_structure": "a calculated one from the Materials Project"}, "ground_state": {"method": "r²SCAN", "program": "dft", "energy_above_hull_meV_per_atom": 25, "magnetic_order": "none"}, "notes_on_the_results": {"notes": ["ε∞ is 2.42 and ε₀ is 8.09, and 1/ε∞ − 1/ε₀, as a mean over directions, is 0.289. The longitudinal polar modes that screen most lie between 39 and 50 meV.", "Electrons, at Γ: the conductivity mass is 0.58, and α uses ⟨√m⟩² = 0.58. Summed over the polar modes, α is 3.90, and with a mean phonon of 44 meV the length √(ħ/2mω) is 12.2 Å. The polaron is bound by 181 meV, and its mass is 1.4.", "Holes, at a point near k = (0, 0, 0.24): their bands are flat in some direction, so they have no mass, and the model doesn't apply.", "The remaining notes are on the crystal's structure and ground state.", "Learned potentials relaxed some other structures of this formula and put them higher, and DFT didn't calculate them, so one may still be lower."]}, "run_times": {"this_property": ["r²SCAN DFPT Γ-point phonons, permittivity and Born charges with their ground state (22 atoms, 24 k-points, further k-points of its own for the field's response): 2.7 min on 4 vCPUs (Intel Xeon Platinum 8375C).", "r²SCAN single point with band energies, 2 runs (22 atoms, 24 k-points): 11 s (bands at 50 k-points) and 12 s (bands at 49 k-points) on 16 vCPUs (AMD EPYC).", "r²SCAN single point with band energies (22 atoms, 24 k-points, bands at 1 k-point): 12 s on 4 vCPUs (AMD EPYC).", "Together these used 18 vCPU-minutes."]}}